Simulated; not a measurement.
{"formula": "Mn2CoSi", "space_group": "F-43m", "property": "plasma frequency and Fermi velocity", "method": {"name": "r²SCAN", "program": "The DFT code and BoltzTraP2 26.3.1", "known_error": "In our tests on 28 metals, its plasma frequencies missed the measured ones by 13% in the median and were mostly too high, most of all in the magnets Fe and FeSn, at 1.7 and 2.6 times the measured."}, "notes": ["BoltzTraP2 interpolated the bands from 165 irreducible k-points. The sums over the Fermi surface are at 300 K, without spin–orbit coupling. The plasma frequency is Drude's, unscreened. All electrons are taken to have one mean free path λ, which isn't calculated. Correlations that make electrons heavier are left out.", "These are the figures of the magnetic order that is given, and can change much with that order.", "The remaining notes are on the crystal's structure and ground state.", "r²SCAN puts the magnetic metals Cr, Fe and Co too low in energy beside many of their compounds, so one that has been made can seem unstable, most of all where that element is among its competing phases.", "r²SCAN can give a metal moments that are too large, or that the real one lacks, and can choose the wrong order.", "r²SCAN's large moments on Mn made several metals' volumes over 5% too large in our tests."], "structure": {"cell": {"a": 5.637}, "sites": [["Mn", "4a", 0, 0, 0], ["Mn", "4c", 0.25, 0.25, 0.25], ["Co", "4b", 0.5, 0.5, 0.5], ["Si", "4d", 0.75, 0.75, 0.75]], "relaxed_in": "r²SCAN", "starting_structure": "a calculated one from the Materials Project"}, "values": {"plasma_frequency_eV": 3.0, "rms_fermi_velocity_1e5_m_per_s": 2.91, "resistivity_times_mean_free_path_1e-16_ohm_m2": 16.9, "spin_polarisation_of_current_percent": 100}, "ground_state": {"method": "r²SCAN", "program": "dft", "energy_above_hull_meV_per_atom": 71, "magnetic_order": "ferrimagnetic"}, "notes_on_the_results": {"notes": ["The mean plasma frequency is 3.00 eV for the majority spin and 0.00 eV for the minority spin, which add in squares. In these sums the two spins have 0.46 and 0.00 states per eV and atom. With one relaxation time, the current's spin polarisation is 100%, in favour of the majority spin."]}, "run_times": {"this_property": ["r²SCAN single point with band energies, 3 runs (4 atoms, 17×17×17 k-mesh, spin-polarised): from 20 s (bands at 72 k-points) to 29 s (bands at 320 k-points) on 4 vCPUs (AMD EPYC), summing to 72 s.", "BoltzTraP2, band interpolation and Boltzmann transport, 2 runs (4 atoms, 3 bands): 6 s (72 irreducible k-points) and 7 s (165 irreducible k-points) on 4 vCPUs (AMD EPYC).", "Together these used 5.7 vCPU-minutes."]}}